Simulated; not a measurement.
{"formula": "Sc6Fe2Pd", "space_group": "Immm", "property": "orbital make-up of the electronic states", "method": {"name": "r²SCAN, with Löwdin's projections of the states", "program": "our DFT code", "known_error": "In our tests on 61 crystals, our DFT code and VASP agreed within 0.05 eV on a centre and 1 point on a share nine times in ten, but another choice of orbitals often changes a share by 10 to 60% of itself, and typically moves a centre by 0.1 eV, or by 0.3 for an early metal's d and 0.7 for a metal's p."}, "notes": ["Our DFT code projects the states on free atoms' orbitals, made orthogonal by Löwdin's method, and our own script averages over energy, so counts and shares are approximate.", "A shell's centre is the mean energy of the middle 80% of its filled states, over all its element's atoms, and its marks are the means around their 10% and 90% points. Its count includes its share of the bonds, so a formally empty shell has one too.", "Energies are from the Fermi level, and states are counted down to −12 eV, or −17 for Sc 3d. A shell may have gaps between its marks, so its centre is a mean and needn't be a level. Weight in a distant band can pull a mark far out, and the centre too.", "Densities of states are of both spins, and are converged to about 5%, except beside narrow peaks and in dips. Those at the Fermi level are averaged over about 0.1 eV, so beside a steep edge they take in its tail.", "The rest of the states lies in shells that aren't named, such as most elements' outer s, or in no orbital, as between the atoms. Most metals' empty p shells aren't projected on, so their neighbours' counts and shares take in part of that weight.", "The d shell of Sc is wide enough to take in part of the neighbours' states, so its weight in the filled states and at the Fermi level can be too high.", "The remaining notes are on the crystal's structure and ground state.", "r²SCAN puts the magnetic metals Cr, Fe and Co too low in energy beside many of their compounds, so one that has been made can seem unstable, most of all where that element is among its competing phases.", "r²SCAN can give a metal moments that are too large, or that the real one lacks, and can choose the wrong order."], "values": {"filled_shells": {"Sc 3d": {"electrons_per_atom": 1.9, "centre_eV": -1.38, "lower_mark_eV": -3.4, "upper_mark_eV": -0.2}, "Fe 3d": {"electrons_per_atom": 6.9, "centre_eV": -2.2, "lower_mark_eV": -3.5, "upper_mark_eV": -0.8}, "Pd 4d": {"electrons_per_atom": 9.3, "centre_eV": -3.57, "lower_mark_eV": -4.0, "upper_mark_eV": -2.8}}, "states_at_the_fermi_level_per_eV_per_atom": 0.92, "mean_states_per_eV_per_atom_in_ranges_from_the_fermi_level": {"−1.5 to 0 eV": 0.92, "−0.3 to 0 eV": 0.91, "0 to 0.3 eV": 0.87, "0 to 1.5 eV": 1.25}, "shares_at_the_fermi_level_percent": {"Sc 3d": 64, "Fe 3d": 15, "Pd 4d": 2, "the rest": 19}, "states_at_the_fermi_level_per_eV_per_atom_of_its_element": {"Sc 3d": 0.89, "Fe 3d": 0.61, "Pd 4d": 0.14}}, "structure": {"cell": {"a": 9.066, "b": 8.598, "c": 9.121}, "sites": [["Sc", "8l", 0, 0.3055, 0.251], ["Sc", "8m", 0.2012, 0, 0.1823], ["Sc", "8n", 0.2664, 0.3173, 0], ["Fe", "4g", 0, 0.1324, 0], ["Fe", "4i", 0, 0, 0.3842], ["Pd", "2b", 0, 0.5, 0.5], ["Pd", "2d", 0.5, 0, 0.5]], "relaxed_in": "r²SCAN", "starting_structure": "a calculated one from the Alexandria database"}, "ground_state": {"method": "r²SCAN", "program": "our DFT code", "energy_above_hull_meV_per_atom": 84, "magnetic_order": "antiferromagnetic"}, "notes_on_the_results": {"notes": ["Within 1.5 eV of the Fermi level the density of states, per eV and atom and averaged over about 0.1 eV, is highest (2.00) at +1.35 eV. Within 1.5 eV of the Fermi level it is lowest (0.78) at −0.85 eV.", "The remaining notes are on the crystal's structure and ground state.", "Against the structure on which the magnetic orders were first compared, the lowest one's relaxation shifts atoms by up to 0.05 Å."]}, "run_times": {"this_property": ["Our DFT code, r²SCAN single point with density of states (36 atoms, 4×4×4 k-mesh, 8×8×8 k-mesh for the density of states, spin-polarised): 5.9 min on 16 vCPUs (AMD EPYC)."]}}